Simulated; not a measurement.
{"formula": "InPS4", "space_group": "I-4", "property": "relaxed structure and ground state", "method": {"name": "r²SCAN", "program": "dft", "in_general": "The crystal is relaxed with density functional theory in a plane-wave PAW code, using r²SCAN, a meta-GGA functional, with spin. DFT starts from a learned potential's guess (PET-MAD or PET-OMat) where that lies near the starting structure, and from the starting structure too where the guess goes far. A few collinear magnetic orders are tried wherever a moment survives, and the relaxation keeps the starting symmetry unless such an order lowers it. All this is at 0 K, for perfectly ordered crystals, without zero-point energy, spin–orbit coupling, a Hubbard U or long-range dispersion forces."}, "values": {"volume_Å3_per_atom": 24.97, "density_g_per_cm3": 3.04, "formation_energy_eV_per_atom": -0.495, "cohesive_energy_eV_per_atom": 3.43, "band_gap_eV": 2.87, "least_direct_gap_eV": 2.93, "magnetic_order": "none"}, "structure": {"cell": {"a": 5.757, "c": 9.043}, "sites": [["In", "2a", 0, 0, 0], ["P", "2c", 0, 0.5, 0.25], ["S", "8g", 0.1953, 0.2688, 0.3693]], "relaxed_in": "r²SCAN", "starting_structure": "a measured one from the Crystallography Open Database", "before_relaxation": {"space_group": "I-4", "cell": {"a": 5.623, "c": 9.058}, "sites": [["In", "2a", 0, 0, 0], ["P", "2c", 0, 0.5, 0.25], ["S", "8g", 0.1943, 0.2611, 0.3698]]}}, "measured": ["Measured at an unlisted temperature: a = 5.623 Å and c = 9.058 Å (Diehl and Carpentier, Acta Crystallographica B 34, 1097, 1978; COD 2106498). The relaxed volume is 4.7% larger. In the measured cell, the relaxed fractional coordinates put every atom within 0.05 Å of its measured place."], "notes_on_the_results": {"notes": ["Relaxed InPS₄: space group I-4, 6 atoms in the primitive cell, 24.97 Å³ per atom, 3.04 g/cm³", "Neighbours: In has 4 S at 2.50 Å [InS₄ tetrahedron, angles 103 to 124°]. P has 4 S at 2.05 Å. S has 1 P at 2.05 Å and 1 In at 2.50 Å (P–S–In 107°).", "Formation energy: −0.495 eV per atom, from tetragonal In (space group I4/mmm), black P (space group Cmce; measured enthalpies usually start from red P or else from white P, which lies higher) and orthorhombic S₈ (space group Fddd).", "Magnetism: no moments survive from a start with parallel spins.", "Band gap (r²SCAN): 2.87 eV, indirect, from the zone-boundary point k = (0.5, 0.5, 0) to Γ. The least direct gap is 2.93 eV, at the zone-boundary point k = (0.5, 0.5, 0). Here k is in the reciprocal axes of the conventional cell."]}, "run_times": {"this_calculation": ["r²SCAN single point, 2 runs (6 atoms): 7 s (4×4×4 k-mesh, spin-polarised) and 7 s (245 k-points) on 4 vCPUs (AMD EPYC).", "r²SCAN relaxation (6 atoms, 4×4×4 k-mesh, 5 steps): 7 s on 4 vCPUs (AMD EPYC).", "r²SCAN single point with band energies, 2 runs (6 atoms, 4×4×4 k-mesh): 5 s (bands at 18 k-points) and 8 s (bands at 76 k-points) on 4 vCPUs (AMD EPYC).", "Together these used 2.3 vCPU-minutes."]}}